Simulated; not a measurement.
{"material": "amorphous SiO₂/largely crystalline HfO₂ with an oxide layer of 75% Mg and 25% Sr", "family": "dipole layers between amorphous silica and largely crystalline hafnia", "design": {"dopant": "Sr", "codopant": "Mg", "share": 75}, "added_cations_1e14_per_cm2": {"Mg": 5.44, "Sr": 1.81}, "method": "Learned potentials made this structure. NEP89 quenched the two films, and PET-MAD relaxed them, and then, with every mass set to 25 u, melted the middle of the stack at 5000 K, held it at 3200 K for 4.5 ps, cooled it to 1400 K in 9 ps and then to 100 K, and relaxed it. r²SCAN at 500 eV (PAW, Γ point, dipole correction) then relaxed it for up to 12 steps, towards 0.12 eV/Å. Atoms tagged 0 stayed where the potentials put them, and those tagged 2 moved as one body. The undoped stacks' and crystalline oxides' values were calculated beforehand in the DFT code, with the same PAW files. A threshold shift is the vacuum step of a blank, which is the same stack with a layer of HfO₂, less this stack's.", "check_against_measurements": "This method missed its check: for six elements, differences between mean shifts were 0.32 V off, where 0.25 was allowed and predicting no change gives 0.44. That supports a large change's direction, and not its size. The other quantities are unchecked. Measured with Sr alone, in other stacks: the most negative of five caps of unknown dose (Kirsch et al., Applied Physics Letters, 2008), whose shifts were 0.25 to 0.6 V in size (Sivasubramani et al., VLSI Symposium 2007).", "limits": "There is no silicon channel, gate metal or fixed charge, and the layer was put at the interface by hand. The potentials have no explicit long-range electrostatics. PET-MAD's energies favour large dipoles more than r²SCAN's do, so it probably exaggerates differences between layers. The slab's free faces can set its gap. The melt's height is fixed by an assumed volume for each oxide, which the added thickness mostly repeats.", "note": "This is one small glass. Its step scatters from glass to glass by 0.6 to 1.2 V, depending on the layer, so only the mean of many is a prediction. A state's shares are as the DFT code divides it among the atoms, and another division would give other shares.", "zero_of_the_shifts": "The blank only adds HfO₂ to HfO₂, which should shift nothing, yet its vacuum step lies 0.26 ± 0.05 V from that of the stack with no layer, for an unknown cause. So the zero of these shifts is unsure by about that much, and those from the blank were mostly more negative than the measured ones.", "threshold_shift_of_all_cells_V": {"mean": -0.595, "standard_error": 0.08, "cells": 128, "mean_from_the_stack_with_no_layer": -0.33}, "r2SCAN": {"vacuum_step_hafnia_less_silica_eV": 0.395, "slab_gap_eV": 3.287, "highest_filled_state_shares": {"Si": 0.0, "O": 0.95, "Hf": 0.04, "Mg": 0.0, "Sr": 0.0}, "lowest_empty_state_shares": {"Si": 0.28, "O": 0.66, "Hf": 0.0, "Mg": 0.06, "Sr": 0.01}, "threshold_shift_V": -2.369, "largest_force_left_eV_per_angstrom": 0.103, "dopants": {"Mg": {"effective_coordination_number": 3.67, "oxygen_bond_angstrom": 1.982, "share_of_its_oxygens_on_Si": 0.63, "share_of_its_oxygens_on_Hf": 0.42}, "Sr": {"effective_coordination_number": 5.43, "oxygen_bond_angstrom": 2.608, "share_of_its_oxygens_on_Si": 0.8, "share_of_its_oxygens_on_Hf": 0.4}}, "Si_O_Si_bridges": 40, "oxygens_on_one_Si": 16, "O_O_bonds": 0}, "structure_from_the_learned_potentials": {"cell_angstrom": [10.5, 10.5, 28.0], "elements": "Si Si O O O Si O Si Si O O Si O O Si O O O O O O Si O O Si Si Si Si O O O Si O O O O Si O Si O O O O O Si O O O Si O O Si O Si O O Si O O O Si O Si O O O O O Si O Si O O O O Hf O Hf O Hf O O Hf O Hf Hf O O Hf O O O Hf O Hf O Hf O O O Hf O Hf O Hf Hf O Hf O O O O O O O O O O O O Hf O O O O Hf Hf O O Hf O O O Hf Hf Hf O Hf O O Hf O O O O O Mg O Mg Mg Sr Mg O O Mg O O O Mg Sr", "tags": "0110110001000111101101101011110110011101111111001001001110100000110001002121111122221222211212122111112211122121112121212212121212222122211122111111111111111111", "positions_angstrom": [[5.265, 9.789, 6.068], [7.534, 5.79, 9.116], [1.552, 8.86, 10.795], [4.364, 3.748, 6.473], [8.604, 5.328, 10.321], [3.326, 6.32, 14.21], [2.082, 4.79, 7.123], [4.171, 7.804, 8.081], [0.012, 1.104, 6.795], [7.106, 9.906, 10.39], [4.382, 6.175, 7.8], [0.307, 8.926, 5.803], [2.952, 1.602, 7.278], [1.071, 4.138, 13.637], [7.704, 8.414, 10.528], [2.797, 1.838, 12.94], [9.276, 4.965, 13.194], [5.263, 8.869, 7.445], [10.235, 3.45, 11.306], [9.418, 0.545, 10.699], [6.665, 4.502, 8.593], [3.03, 9.448, 10.47], [1.799, 2.916, 9.052], [0.81, 10.486, 5.906], [6.583, 1.814, 13.465], [8.231, 9.89, 6.04], [4.028, 9.132, 15.361], [5.936, 4.709, 14.327], [8.29, 8.928, 15.008], [3.798, 9.98, 11.777], [0.596, 0.721, 8.293], [6.24, 0.554, 16.025], [4.264, 7.577, 14.835], [3.448, 6.298, 5.432], [4.139, 8.991, 5.142], [8.1, 7.968, 12.013], [7.874, 0.881, 10.779], [2.948, 6.533, 12.673], [2.056, 1.378, 8.611], [9.199, 8.382, 9.636], [6.848, 7.131, 9.881], [9.675, 2.328, 13.856], [6.635, 6.11, 13.869], [5.136, 1.657, 16.381], [10.2, 4.73, 10.254], [5.208, 3.744, 10.731], [1.498, 8.148, 5.012], [10.365, 4.466, 8.6], [10.168, 3.602, 12.978], [6.758, 9.815, 5.381], [2.825, 8.132, 7.223], [6.109, 3.211, 9.56], [8.307, 6.558, 7.892], [2.994, 7.885, 5.615], [3.882, 8.34, 9.6], [2.716, 0.343, 9.622], [3.685, 0.532, 13.049], [8.932, 0.849, 6.432], [7.508, 1.218, 12.315], [9.318, 9.075, 5.114], [3.603, 5.219, 6.693], [0.397, 2.699, 6.684], [4.455, 2.186, 7.079], [5.073, 0.924, 6.242], [7.35, 2.165, 9.914], [0.836, 5.738, 10.696], [5.297, 2.321, 8.478], [10.45, 8.149, 7.222], [1.056, 3.74, 7.793], [4.272, 4.919, 14.168], [9.045, 8.014, 8.051], [8.076, 9.159, 7.473], [2.076, 5.624, 22.928], [7.075, 7.904, 17.126], [9.071, 5.624, 22.925], [0.42, 6.935, 19.022], [8.869, 6.994, 18.81], [6.791, 7.181, 18.906], [0.462, 5.354, 17.86], [7.707, 1.056, 18.892], [9.065, 2.814, 22.984], [2.07, 0.373, 22.934], [0.322, 1.665, 22.562], [0.326, 0.412, 20.979], [9.32, 2.203, 15.871], [9.078, 9.503, 21.465], [9.076, 0.375, 22.936], [0.322, 3.138, 21.176], [3.824, 6.913, 22.56], [7.258, 1.31, 14.905], [2.432, 6.971, 19.023], [5.573, 8.063, 22.988], [0.063, 5.84, 14.754], [5.569, 0.373, 22.921], [8.918, 8.819, 16.911], [7.331, 0.406, 20.978], [2.074, 4.251, 21.457], [9.267, 4.225, 19.302], [1.841, 1.599, 18.777], [5.25, 4.272, 19.413], [5.883, 3.42, 17.583], [5.587, 9.037, 19.389], [9.069, 4.249, 21.459], [7.309, 5.66, 20.978], [0.512, 3.237, 18.658], [3.726, 8.539, 18.711], [3.9, 4.001, 17.248], [5.566, 4.253, 21.461], [2.076, 2.816, 22.985], [0.302, 8.588, 17.879], [2.074, 8.066, 22.986], [0.109, 7.371, 13.439], [2.13, 9.59, 19.418], [7.226, 0.019, 17.207], [7.328, 8.384, 21.176], [4.838, 6.859, 18.29], [5.569, 5.621, 22.939], [8.92, 9.791, 19.254], [3.811, 0.404, 20.973], [0.563, 2.717, 16.707], [5.574, 9.495, 21.457], [5.566, 2.814, 22.985], [9.865, 0.269, 16.745], [3.824, 8.38, 21.168], [6.959, 5.322, 18.041], [3.818, 1.664, 22.554], [3.663, 5.275, 18.743], [3.82, 3.128, 21.16], [5.789, 1.78, 18.96], [7.323, 6.913, 22.562], [0.326, 8.384, 21.166], [0.328, 5.661, 20.973], [7.316, 3.134, 21.166], [0.405, 0.097, 18.66], [0.326, 6.917, 22.556], [2.075, 9.502, 21.459], [3.828, 5.657, 20.976], [8.846, 5.2, 17.491], [6.259, 4.301, 15.801], [9.322, 4.3, 15.755], [7.319, 1.667, 22.556], [9.078, 8.063, 22.988], [2.138, 4.151, 19.451], [9.478, 6.843, 16.167], [9.663, 1.711, 19.044], [2.069, 6.045, 15.196], [6.638, 7.779, 15.172], [7.872, 2.636, 17.367], [0.118, 9.874, 9.944], [1.315, 7.176, 11.889], [2.684, 2.984, 15.371], [9.23, 8.676, 13.441], [3.468, 9.172, 16.853], [5.195, 1.015, 13.394], [7.905, 5.986, 12.362], [5.599, 9.647, 15.376], [6.385, 3.427, 13.379], [3.216, 10.066, 14.32], [3.765, 1.762, 19.413], [3.007, 4.045, 11.725]]}, "structure_after_r2SCAN": {"cell_angstrom": [10.5, 10.5, 28.0], "elements": "Si Si O O O Si O Si Si O O Si O O Si O O O O O O Si O O Si Si Si Si O O O Si O O O O Si O Si O O O O O Si O O O Si O O Si O Si O O Si O O O Si O Si O O O O O Si O Si O O O O Hf O Hf O Hf O O Hf O Hf Hf O O Hf O O O Hf O Hf O Hf O O O Hf O Hf O Hf Hf O Hf O O O O O O O O O O O O Hf O O O O Hf Hf O O Hf O O O Hf Hf Hf O Hf O O Hf O O O O O Mg O Mg Mg Sr Mg O O Mg O O O Mg Sr", "tags": "0110110001000111101101101011110110011101111111001001001110100000110001002121111122221222211212122111112211122121112121212212121212222122211122111111111111111111", "positions_angstrom": [[5.265, 9.789, 6.068], [7.532, 5.788, 9.115], [1.572, 8.865, 10.778], [4.364, 3.748, 6.473], [8.609, 5.328, 10.307], [3.38, 6.327, 14.094], [2.082, 4.79, 7.123], [4.171, 7.804, 8.081], [0.012, 1.104, 6.795], [7.102, 9.906, 10.313], [4.382, 6.175, 7.8], [0.307, 8.926, 5.803], [2.952, 1.602, 7.278], [1.152, 4.112, 13.548], [7.706, 8.423, 10.501], [2.733, 1.807, 12.731], [9.365, 4.955, 13.106], [5.263, 8.869, 7.445], [10.296, 3.442, 11.233], [9.421, 0.54, 10.6], [6.665, 4.502, 8.593], [3.049, 9.437, 10.449], [1.81, 2.917, 9.039], [0.81, 10.486, 5.906], [6.605, 1.863, 13.342], [8.231, 9.89, 6.04], [4.058, 9.159, 15.21], [5.994, 4.734, 14.202], [8.303, 8.971, 14.878], [3.877, 9.964, 11.707], [0.596, 0.721, 8.293], [6.261, 0.563, 15.868], [4.299, 7.615, 14.664], [3.448, 6.298, 5.432], [4.139, 8.991, 5.142], [8.14, 7.996, 11.97], [7.883, 0.873, 10.697], [2.988, 6.528, 12.558], [2.056, 1.378, 8.611], [9.209, 8.38, 9.624], [6.851, 7.136, 9.862], [9.73, 2.289, 13.728], [6.682, 6.139, 13.75], [5.138, 1.649, 16.211], [10.208, 4.745, 10.236], [5.216, 3.74, 10.706], [1.498, 8.148, 5.012], [10.365, 4.466, 8.6], [10.245, 3.583, 12.908], [6.758, 9.815, 5.381], [2.825, 8.132, 7.223], [6.124, 3.209, 9.548], [8.307, 6.558, 7.892], [2.994, 7.885, 5.615], [3.887, 8.313, 9.592], [2.73, 0.319, 9.582], [3.697, 0.571, 12.921], [8.932, 0.849, 6.432], [7.518, 1.202, 12.221], [9.318, 9.075, 5.114], [3.603, 5.219, 6.693], [0.397, 2.699, 6.684], [4.455, 2.186, 7.079], [5.073, 0.924, 6.242], [7.371, 2.168, 9.845], [0.827, 5.782, 10.634], [5.297, 2.321, 8.478], [10.45, 8.149, 7.222], [1.056, 3.74, 7.793], [4.336, 4.939, 14.048], [9.045, 8.014, 8.051], [8.076, 9.159, 7.473], [2.076, 5.574, 22.731], [7.069, 7.897, 16.965], [9.071, 5.574, 22.727], [0.422, 6.888, 18.841], [8.864, 6.964, 18.623], [6.793, 7.161, 18.742], [0.453, 5.332, 17.642], [7.723, 1.035, 18.728], [9.065, 2.764, 22.787], [2.07, 0.323, 22.737], [0.322, 1.615, 22.365], [0.326, 0.362, 20.781], [9.349, 2.17, 15.735], [9.078, 9.453, 21.267], [9.076, 0.325, 22.739], [0.322, 3.088, 20.979], [3.824, 6.864, 22.363], [7.272, 1.332, 14.765], [2.43, 6.933, 18.851], [5.573, 8.014, 22.79], [0.126, 5.826, 14.696], [5.569, 0.323, 22.723], [8.925, 8.799, 16.778], [7.331, 0.356, 20.781], [2.074, 4.201, 21.26], [9.275, 4.194, 19.108], [1.862, 1.559, 18.595], [5.225, 4.224, 19.223], [5.894, 3.409, 17.424], [5.587, 9.019, 19.201], [9.069, 4.199, 21.261], [7.309, 5.61, 20.781], [0.526, 3.206, 18.469], [3.733, 8.498, 18.54], [3.927, 4.006, 17.032], [5.566, 4.203, 21.264], [2.076, 2.766, 22.788], [0.313, 8.542, 17.7], [2.074, 8.016, 22.789], [0.139, 7.361, 13.378], [2.13, 9.536, 19.228], [7.244, 0.021, 17.036], [7.328, 8.334, 20.978], [4.841, 6.835, 18.107], [5.569, 5.572, 22.742], [8.912, 9.748, 19.037], [3.811, 0.354, 20.776], [0.614, 2.67, 16.53], [5.574, 9.445, 21.26], [5.566, 2.764, 22.788], [9.907, 0.238, 16.565], [3.824, 8.33, 20.97], [6.944, 5.303, 17.911], [3.818, 1.614, 22.357], [3.662, 5.252, 18.546], [3.82, 3.078, 20.962], [5.807, 1.756, 18.78], [7.323, 6.863, 22.365], [0.326, 8.334, 20.968], [0.328, 5.611, 20.776], [7.316, 3.084, 20.968], [0.433, 0.057, 18.47], [0.326, 6.867, 22.359], [2.075, 9.452, 21.262], [3.828, 5.607, 20.779], [8.815, 5.166, 17.325], [6.347, 4.308, 15.662], [9.374, 4.257, 15.612], [7.319, 1.617, 22.359], [9.078, 8.014, 22.791], [2.144, 4.124, 19.249], [9.43, 6.816, 15.993], [9.683, 1.674, 18.843], [2.135, 6.082, 15.093], [6.679, 7.802, 15.014], [7.886, 2.628, 17.203], [0.144, 9.86, 9.929], [1.332, 7.172, 11.851], [2.736, 2.862, 15.257], [9.313, 8.716, 13.365], [3.487, 9.187, 16.692], [5.172, 1.15, 13.252], [8.006, 6.016, 12.328], [5.625, 9.673, 15.189], [6.48, 3.479, 13.236], [3.236, 10.131, 14.207], [3.783, 1.721, 19.241], [3.013, 4.066, 11.67]]}, "run_times": ["melt and quench of 2 cells with the learned potential PET-MAD, 64 runs (160 atoms): 2,382 to 5,599 s each on 4 vCPUs (AMD EPYC, Intel Xeon).", "r²SCAN relaxation, 128 runs (160 atoms): 110 to 929 s each on 16 vCPUs (AMD EPYC, Intel Xeon).", "HSE06 single point, 4 runs (160 atoms): 426 to 671 s each on 16 vCPUs (AMD EPYC)."]}